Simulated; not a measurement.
{"formula": "BaSr2SbN", "space_group": "P4/mmm", "property": "relaxed structure and formation energy", "method": {"name": "r²SCAN+rVV10", "program": "dft"}, "notes": ["A learned potential took the relaxation's first steps, and DFT finished it. No distortion of lower symmetry was looked for, except any that an order of spins or orbitals brings, so the crystal may be unstable against one.", "The values with spin–orbit coupling rest on a further run, with no atom moved. All the others leave it out.", "The hull is built from a list of measured and predicted phases of these elements, in the same method. Most of those were relaxed by a learned potential and then loosely by DFT, which in a few left the potential's cell as it was.", "The formation energy is relative to bcc Ba, fcc Sr (ferromagnetic in r²SCAN+rVV10, unlike the real metal; the moments lower that metal by about 8 meV per Sr atom), rhombohedral Sb and N₂ molecules.", "Our list of phases has no other structure of this formula, so none was compared."], "caution": "Some of these results are doubtful; see the notes after them.", "structure": {"cell": {"a": 5.211, "c": 5.419}, "sites": [["Ba", "1a", 0, 0, 0], ["Sr", "2e", 0, 0.5, 0.5], ["Sb", "1c", 0.5, 0.5, 0], ["N", "1b", 0, 0, 0.5]], "relaxed_in": "r²SCAN+rVV10", "before_relaxation": {"source": "a calculated one from the Alexandria database", "space_group": "P4/mmm", "cell": {"a": 5.257, "c": 5.525}, "sites": [["Ba", "1a", 0, 0, 0], ["Sr", "2e", 0, 0.5, 0.5], ["Sb", "1c", 0.5, 0.5, 0], ["N", "1b", 0, 0, 0.5]]}}, "values": {"formation_energy_eV_per_atom": -1.111, "energy_above_hull_meV_per_atom": 46, "cohesive_energy_eV_per_atom": 3.85, "band_gap_eV": 0.0, "states_at_fermi_level_per_eV_per_atom": 0.02, "unenhanced_sommerfeld_coefficient_mJ_per_K2_per_mol_of_atoms": 0.05, "density_g_per_cm3": 5.06, "volume_Å3_per_atom": 29.43, "magnetic_order": "none", "formation_energy_with_spin_orbit_eV_per_atom": -1.112, "band_gap_with_spin_orbit_eV": 0.0, "states_at_fermi_level_with_spin_orbit_per_eV_per_atom": 0.02, "dimensions_of_bonding": 3, "is_polar": false, "nearest_neighbours_Å": {"Sr–N": 2.61, "Ba–N": 2.71, "Ba–Sb": 3.68}, "neighbours": {"Ba": "2 N at 2.71 Å (180° apart) and 4 Sb at 3.68 Å", "Sr": "2 N at 2.61 Å (180° apart), 4 Sr at 3.68 Å, 4 Ba at 3.76 Å and 4 Sb at 3.76 Å", "Sb": "4 Ba at 3.68 Å and 8 Sr at 3.76 Å [cuboctahedron]", "N": "4 Sr at 2.61 Å and 2 Ba at 2.71 Å [NSr₄Ba₂ octahedron]"}, "lowest_mixture_of_other_formulas": [{"formula": "Sr3SbN", "space_group": "Pm-3m", "share_of_atoms": 0.667, "formation_energy_eV_per_atom": -1.17, "structure_is_from": "the Materials Project"}, {"formula": "Ba3SbN", "space_group": "P6_3/mmc", "share_of_atoms": 0.333, "formation_energy_eV_per_atom": -1.132, "structure_is_from": "the Materials Project"}], "energy_above_that_mixture_meV_per_atom": 46}, "notes_on_the_results": {"notes": ["The states at the Fermi level are averaged over about 0.1 eV. Its bands overlap so little that this average may be what gives it most of them, so they and the Sommerfeld coefficient are only rough.", "No moments survive from a start with parallel spins.", "It has no gap, as the valence and conduction bands overlap, by at least 0.05 eV.", "With spin–orbit coupling it has no gap, as the valence and conduction bands overlap by at least 0.04 eV. Without it there is none, as they overlap by at least 0.05 eV. The two overlaps come from different k-points, so a change in them needn't all be the coupling's.", "Its bands, in r²SCAN+rVV10, touch or overlap only slightly, and that functional can close a real gap."], "on_the_method": {"known_error": "On compounds with a large volume per atom in our tests, it missed measured formation enthalpies by 0.06 eV per atom and volumes by 1.7% on average. Its competing phases and elements may have used any of our builds. Put on one zero, their energies agreed within 0.13 meV per atom in nine of ten, but about one magnetic run in fifty ended in another state."}}, "run_times": {"relaxation_and_ground_state": ["The learned potential PET-MAD, first guess at the structure, which DFT may not use (5 atoms): 12 s on 4 vCPUs (AMD EPYC).", "r²SCAN+rVV10 single point, 4 runs (5 atoms): from 7 s (250 k-points, light settings) to 13 s (250 k-points, spin-polarised, light settings) on 4 vCPUs (AMD EPYC), summing to 40 s.", "r²SCAN+rVV10 relaxation (5 atoms, 250 k-points, 4 steps): 13 s on 4 vCPUs (AMD EPYC).", "r²SCAN+rVV10 single point with band energies, 4 runs (5 atoms, 288 k-points): from 8 s (bands at 18 k-points) to 14 s (bands at 157 k-points) on 4 vCPUs (AMD EPYC), summing to 40 s.", "r²SCAN+rVV10 single point with band energies (5 atoms, 288 k-points, bands at 463 k-points): 9 s on 16 vCPUs (AMD EPYC).", "r²SCAN+rVV10 single point with density of states (5 atoms, 128 k-points, 1,024-point k-mesh for the density of states): 12 s on 4 vCPUs (AMD EPYC).", "r²SCAN+rVV10+SOC single point with density of states (5 atoms, 128 k-points, 1,024-point k-mesh for the density of states): 25 s on 16 vCPUs (AMD EPYC).", "r²SCAN+rVV10+SOC single point with band energies (5 atoms, 128 k-points, bands at 14 k-points): 15 s on 4 vCPUs (AMD EPYC).", "Together these used 18 vCPU-minutes."]}}